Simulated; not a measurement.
{"formula": "TiTaZn2", "space_group": "P4/mmm", "property": "magnetic ground state among collinear orders", "method": {"name": "r²SCAN", "program": "dft", "known_error": "On metals with no moment on V to Ni or in an f shell in our tests, it told rightly whether a magnet has a net moment or is an antiferromagnet in 4 of 7, gave moments to 7 of 18 that have no magnetic order, and made weak magnets' moments several times too large. Its competing phases and elements may have used any of our builds. Put on one zero, their energies agreed within 0.13 meV per atom in nine of ten, but about one magnetic run in fifty ended in another state."}, "notes": ["The moments are spins alone, and a site's is that within a sphere whose radius is about 0.4 of its atom's shortest bond.", "The values with spin–orbit coupling rest on a further run, with no atom moved and the spins started along c. All the others leave it out.", "The polarisation is averaged over about 0.1 eV.", "r²SCAN can give a metal moments that are too large, or that the real one lacks, and can choose the wrong order."], "caution": "Some of these results are doubtful; see the notes after them.", "structure": {"cell": {"a": 2.821, "c": 7.81}, "sites": [["Ti", "1a", 0, 0, 0], ["Ta", "1b", 0, 0, 0.5], ["Zn", "2h", 0.5, 0.5, 0.2467]], "relaxed_in": "r²SCAN", "starting_structure": "a calculated one from the Alexandria database"}, "values": {"magnetic_order": "ferromagnetic", "kind_of_order_is_decided_in_this_method": false, "net_moment_μB_per_formula_unit": 0.88, "magnetisation_T": 0.16, "site_moments_μB": {"Ti": 0.74}, "spin_polarisation_at_fermi_level_percent": 7, "with_spin_orbit": {"sizes_of_spin_moments_μB": {"Ti": 0.74}, "net_spin_moment_μB_per_formula_unit": 0.88}, "without_it_on_the_same_k_points": {"sizes_of_spin_moments_μB": {"Ti": 0.74}, "net_spin_moment_μB_per_formula_unit": 0.88}, "list_of_orders": [{"order": "spins opposed in none of the Ti–Ti pairs at 2.82 Å and all at 7.80 Å", "energy_meV_per_magnetic_atom": -1.1}, {"order": "spins opposed in none of the Ti–Ti pairs at 2.82 Å and half at 7.80 Å", "energy_meV_per_magnetic_atom": -0.8}, {"order": "parallel spins", "energy_meV_per_magnetic_atom": 0}, {"order": "spins opposed in 1/4 of the Ti–Ti pairs at 2.82 Å and all at 7.80 Å", "energy_meV_per_magnetic_atom": 5.3}, {"order": "spins opposed in all of the Ti–Ti pairs at 2.82 Å and all at 7.80 Å (0.3 μB on Ti)", "energy_meV_per_magnetic_atom": 96}]}, "ground_state": {"method": "r²SCAN", "program": "dft", "energy_above_hull_meV_per_atom": 69}, "notes_on_the_results": {"notes": ["By their coarse meshes of k-points, the list's energies can be several meV off.", "The magnetic order is undecided, since the lowest states are too close to rank with confidence. One of them has opposed spins and no net moment, and the values are for another.", "This is the lowest state found from 12 collinear starts. The list's distances and energies, per Ti, are from rougher runs with fewer k-points, on the structure relaxed from parallel spins. With the two compared states relaxed and with the full k-points, the best other state lies 0.9 meV per Ti higher. The list leaves out further states, from +5.4 up."]}}